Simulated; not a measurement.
{"formula": "CrF4", "space_group": "C2/c", "property": "surface energy and band edges", "of": {"face": "(1 0 0)", "termination": "F, with F at 0.64 Å and CrF at 1.41 Å beneath it as cut"}, "method": {"name": "r²SCAN+U+rVV10 (U = 1 eV on Cr) on a slab, with HSE06 for the band edges that are marked so", "program": "dft", "known_error": "Magnets with a gap are untested, and on ten faces of other crystals ionisation energies were on average 0.8 eV too low in r²SCAN and 0.4 eV off in HSE06, and up to 1.7 and 1.1 too low. No slab in those tests had a U."}, "notes": ["The slab was started in the crystal's magnetic order, and no other was tried at the face.", "Layers, chains or molecules can stay where the learned potential left them, with forces under the limit, so the outer atoms' moves are unsure.", "The moments are sizes, for each element's outermost atoms, however deep those lie. Each is within a sphere whose radius is about 0.4 of its atom's shortest bond, so a change in that bond at the face changes the value by that alone.", "The cut isn't flat, but goes round some atoms.", "The cut breaks no bond between nearest neighbours.", "In the slab's middle, the orbitals that have a U started from the crystal's own filling. Near its faces they went on from a thinner slab's, which had started from that too. The free atoms were slightly shaken. The outer ions' other fillings weren't searched, and one may lie lower.", "The slab is bare and stoichiometric. A learned potential (PET-OMat) chose its cut and starting positions, from which r²SCAN+U+rVV10 relaxed it, with its middle held. A reconstruction may have been missed.", "The remaining notes are on the crystal's structure and ground state.", "In our tests on five chlorides and bromides, the gap in r²SCAN with a U was up to 1.5 eV too narrow. We have tested no fluoride, whose gap may be several eV too narrow.", "r²SCAN+U+rVV10 can choose the wrong magnetic order, or give one to a crystal that really has none."], "caution": "Some of these results are doubtful; see the notes after them.", "structure": {"cell": {"a": 14.182, "b": 9.485, "c": 7.118, "beta": 102.51}, "sites": [["Cr", "8f", 0.0028, 0.2398, 0.4971], ["Cr", "8f", 0.1913, 0.4978, 0.6156], ["F", "4e", 0, 0.3174, 0.25], ["F", "4e", 0, 0.8222, 0.25], ["F", "8f", 0.0664, 0.1008, 0.103], ["F", "8f", 0.0669, 0.4106, 0.6058], ["F", "8f", 0.109, 0.3503, -0.0011], ["F", "8f", 0.1143, 0.1683, 0.5101], ["F", "8f", 0.1855, 0.4298, 0.3617], ["F", "8f", 0.2098, 0.0976, 0.8906], ["F", "8f", 0.2443, 0.346, 0.7133]], "relaxed_in": "r²SCAN+U+rVV10 (U = 1 eV on Cr)", "starting_structure": "a measured one from the Crystallography Open Database", "slab": {"atoms": 120, "thickness_A": 20.8, "surface_cell": {"a": 7.12, "b": 9.49, "gamma": 90.0}}}, "values": {"surface_energy_J_per_m2": 0.16, "ionisation_energy_eV": 9.38, "electron_affinity_eV": 8.07, "ionisation_energy_hse06_eV": 10.91, "electron_affinity_hse06_eV": 7.62, "gap_at_face_eV": 1.32, "tensile_surface_stress_averaged_over_directions_N_per_m": 0.0, "outer_atoms_move_out_from_slab_middle_A": {"F": -0.01}, "moment_within_spheres_of_topmost_atoms_μB": {"Cr": 1.55}, "their_moment_within_spheres_in_the_crystal_μB": {"Cr": 1.55}}, "ground_state": {"method": "r²SCAN+U+rVV10", "program": "dft", "energy_above_hull_meV_per_atom": 0, "magnetic_order": "antiferromagnetic"}, "notes_on_the_results": {"notes": ["In HSE06 the crystal and the slab may have their open shells in different states, so its band edges are less sure.", "The remaining notes are on the crystal's structure and ground state.", "Its volume ends 6% smaller than in the measured structure from which it began. The calculation leaves out thermal and zero-point expansion."]}, "run_times": {"this_property": ["The learned potential PET-OMat, first guess at the structure, which DFT may not use (40 atoms): 10 s on 4 vCPUs (Intel Xeon).", "The learned potential PET-OMat, screening and relaxations of candidate slabs, 5 runs: from 13 s (at most 96 atoms) to 22 min (at most 200 atoms, 10 faces) on 16 vCPUs (AMD EPYC), summing to 43 min.", "r²SCAN+U+rVV10 relaxation in a fixed cell, 10 runs (spin-polarised): from 79 s (40 atoms, 36 k-points, 6 steps) to 7.6 min (120 atoms, 6 k-points, cell with vacuum, 11 steps) on 16 vCPUs, summing to 37 min.", "r²SCAN+U+rVV10 relaxation in a fixed cell, 2 runs (200 atoms, spin-polarised, cell with vacuum): 9.5 min (6 k-points, 6 steps) and 13 min (8 k-points, 7 steps) on 32 vCPUs (AMD EPYC).", "r²SCAN+U+rVV10 single point, 16 runs (spin-polarised): from 22 s (40 atoms, 36 k-points) to 8.5 min (200 atoms, 8 k-points, cell with vacuum) on 16 vCPUs, summing to 35 min.", "r²SCAN+U+rVV10 single point with band energies, 5 runs (spin-polarised): from 17 s (40 atoms, 18 k-points, bands at 1 k-point) to 24 min (200 atoms, 6 k-points, bands at 17 k-points, cell with vacuum) on 16 vCPUs (AMD EPYC), summing to 56 min.", "HSE06 single point with band energies (40 atoms, 18 k-points, bands at 3 k-points, spin-polarised): 1.7 min on 32 vCPUs (AMD EPYC).", "HSE06 single point, 3 runs (spin-polarised, cell with vacuum): from 73 min (80 atoms, 4 k-points) to 90 min (120 atoms, 2 k-points) on 32 vCPUs (AMD EPYC), summing to 4.1 h.", "HSE06 single point, out of memory (120 atoms, 6 k-points, spin-polarised, cell with vacuum): 68 s on 16 vCPUs (AMD EPYC).", "Together these used 190 vCPU-hours.", "These runs were for 4 cuts of its faces together."]}}